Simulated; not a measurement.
{"formula": "Hg(HF)2(AsF6)2", "space_group": "P-1", "property": "lattice thermal conductivity", "of": {"temperature_K": 600}, "method": {"name": "the phonons' Boltzmann equation with three-phonon, four-phonon and isotope scattering, and wave-like tunnelling between branches, on forces from r²SCAN+rVV10", "program": "The DFT code, phono3py 4.13 and FourPhonon 1.3, with our own scripts for the force constants", "known_error": "In our tests near 300 K, some in PBEsol, crystals that were too anharmonic for this method or had imaginary modes came out at 0.3 to 4 times the measured value."}, "notes": ["An element's sites are numbered in the order in which the structure lists them.", "Wavevectors q are in the reciprocal axes of the conventional cell.", "The values leave out spin–orbit coupling.", "The remaining notes are on the crystal's structure and ground state.", "The gap of a halide in r²SCAN+rVV10 is typically 25 to 35% too narrow, by our tests.", "With spin–orbit coupling a gap in r²SCAN+rVV10 is usually too narrow, so it needn't be nearer the real one than the gap without."], "caution": "Some of these results are doubtful; see the notes after them.", "structure": {"cell": {"a": 4.847, "b": 6.944, "c": 7.449, "alpha": 93.14, "beta": 77.3, "gamma": 77.71}, "sites": [["Hg", "1a", 0, 0, 0], ["As", "2i", 0.3791, 0.3098, 0.258], ["H", "2i", 0.0706, 0.3502, 0.8153], ["F", "2i", 0.0821, 0.4265, 0.1706], ["F", "2i", 0.178, 0.2169, 0.8141], ["F", "2i", 0.1601, 0.3041, 0.4682], ["F", "2i", 0.3128, 0.0793, 0.1813], ["F", "2i", 0.3145, 0.8251, 0.6822], ["F", "2i", 0.3961, 0.7048, 0.9678], ["F", "2i", 0.4471, 0.5328, 0.3147]], "relaxed_in": "r²SCAN+rVV10", "starting_structure": "a measured one from the Crystallography Open Database"}, "values": {"conductivity_W_per_m_K": null}, "ground_state": {"method": "r²SCAN+rVV10", "program": "dft", "energy_above_hull_meV_per_atom": 1, "magnetic_order": "none"}, "notes_on_the_results": {"notes": ["The conductivity isn't settled, since at 600 K the calculated widths of its phonons are on average 52.5% of their frequencies, counting none as over 100%, and we trust this perturbation theory only up to 8%. Without four-phonon scattering, whose calculated rates are unsure once they are so high, the mean width would be 10.3%. The fitted force constants give no imaginary phonon.", "Much of the heat would pass by tunnelling between modes, which this method overestimates in a crystal of weakly bound layers, chains or molecules. The solution itself came to 1.41 W/(m K), as a mean over directions. That and the figures below may be far off, and count as no values. In our tests, crystals that were too anharmonic mostly came out at 0.4 to 0.9 times their measured conductivities, but CuI at 4 times. The force constants were fitted to the forces in 142 randomly displaced supercells, with Born charges found by perturbation theory with r²SCAN.", "By direction, the solution came to 1.08 W/(m K) along a, 1.93 along b and 1.05 along c, and its principal values are 0.95, 1.14 and 2.14. The lowest lies 40° from c. The lowest isn't settled, since much of it is tunnelling between modes, which this method overestimates across weakly bound layers or chains. The middle principal value, 1.14, may be too high, since 94% of it is tunnelling between modes, which this method overestimates across weakly bound chains or molecules.", "The heat capacity is 2.96 MJ/(m³ K). In displacements as large as classical thermal motion's, the cubic forces are 26% of the harmonic ones. The strongest bonds set that figure, which says little of a loosely held atom. Over all the modes, most of which carry little heat, the phonons' widths are on average 52.5% of their frequencies, and would be 10.3% without four-phonon scattering. Four-phonon collisions make 48% of the scattering of those that carry the heat.", "Half of the heat is carried by phonons below 25 cm⁻¹, and nine tenths below 131, in a spectrum that reaches 3401 and whose widest gap runs from 791 to 3328. Half is carried by free paths of over 1.8 nm, in modes that hold 0.45% of the heat capacity. Half is carried by phonons that are faster than 1.5 km/s, and half by those that live longer than 1.1 ps. These medians follow whichever modes still carry the heat, so more scattering can raise them.", "By frequency, in steps of 50 cm⁻¹ from zero, the shares of the heat are 82, 6, 2, 1, 1, 1, 2 and 3%, with 2% above 400. By branch, counted from the lowest at each wavevector, the first 6 carry 23, 32, 27, 2, 1 and 1%, and the other 51 together 14%.", "These are the 8 modes with the largest shares of the heat on this mesh of 315 wavevectors, each with its number of equivalent wavevectors, its frequency, speed and lifetime, and their joint share: branch 3 at q = (0, 1/7, 0), ×2, 21 cm⁻¹, 3.1 km/s, 3.2 ps, 6.2%; branch 3 at q = (1/9, 0, 0), ×2, 24 cm⁻¹, 2.8 km/s, 1.9 ps, 3.7%; branch 2 at q = (1/9, 0, 0), ×2, 16 cm⁻¹, 2.0 km/s, 3.2 ps, 3.1%; branch 2 at q = (0, 0, 1/5), ×2, 13 cm⁻¹, 1.9 km/s, 3.0 ps, 2.9%; branch 3 at q = (1/9, 1/7, 0), ×2, 26 cm⁻¹, 2.7 km/s, 1.7 ps, 2.7%; branch 2 at q = (0, 1/7, 0), ×2, 11 cm⁻¹, 1.9 km/s, 3.7 ps, 2.6%; branch 2 at q = (1/9, 0, 1/5), ×2, 18 cm⁻¹, 1.9 km/s, 2.4 ps, 2.2%; branch 3 at q = (0, 0, 1/5), ×2, 23 cm⁻¹, 2.3 km/s, 1.3 ps, 1.9%. The modes nearest Γ also stand for the longer waves that the mesh misses, so their shares, and those of the lowest frequencies, depend on the mesh. The four-phonon rates are sampled at random, so the lifetime and share of a mode that is scattered mostly that way can be far off.", "It would be 9% higher without four-phonon scattering, the same with one isotope of each element, and the same by relaxation times. Tunnelling between modes gives 94% of it, or 1.3 W/(m K), which is left out of the shares of the heat above. In grains of 100 nm, whose walls scatter every phonon, it is 1.40 W/(m K), or 99% as much. That includes 1.3 W/(m K) of tunnelling, which was calculated again with the walls' scattering added to the modes' widths. Of the heat in those grains, tunnelling aside, half is carried below 25 cm⁻¹ and nine tenths below 139, and the lowest three branches carry 81%. Tunnelling isn't calculated again for the mean values without four-phonon scattering and with one isotope of each element, but is held at 1.3 W/(m K).", "By the fitted force constants, the lowest optical mode at Γ is 57 cm⁻¹, with 71% of its kinetic energy on F (17% on F4 and 16% on F7) and 25% on Hg; and the lowest mode of the waves that double the cell, at q = (0, 0, 1/2), is 15 cm⁻¹, with 44% of its kinetic energy on F, 34% on Hg and 22% on As. Under 40 cm⁻¹ the fit can be off by tens of cm⁻¹, and can hide a weak instability. A mode can be low because its atoms are heavy, so these shares needn't show which atom is held most loosely.", "At 600 K its phonons are strongly damped. Heat then also shifts their frequencies, which is left out, and can change the value by a third or more. The widths and the four-phonon share may be too high, and the conductivity too low, since the crystal has stiff bonds, with phonons up to 3401 cm⁻¹, and where such bonds swing, as in a molecular ion, this method can overstate four-phonon scattering. Hydrogen's zero-point motion is large, and its effect on the force constants is left out. In our test, r²SCAN gave LiH 1.5 times its measured conductivity, and NaH 3 times a pressed pellet's.", "In its harmonic spectrum, by frozen waves, a mode at Γ or on the zone's boundary is too soft, beside the calculation's noise, to be sure of its frequency or that it's real.", "The remaining notes are on the crystal's structure and ground state.", "The crystal's relaxation moved far from the starting structure.", "Its volume ends 6% smaller than in the measured structure from which it began. The calculation leaves out thermal and zero-point expansion."]}, "run_times": {"this_property": ["Drawing of randomly displaced supercells: 4 s on 4 vCPUs (AMD EPYC).", "r²SCAN+rVV10 single point, 144 runs: from 5 s (76 atoms, 4 k-points) to 46 s (95 atoms, 2×2×2 k-mesh) on 16 vCPUs, summing to 28 min.", "r²SCAN+rVV10 single point, 2 runs (57 atoms, 4 k-points): 16 s each on 4 vCPUs (Intel Xeon).", "r²SCAN DFPT permittivity and Born charges with their ground state (19 atoms, 45 k-points, further k-points of its own for the field's response): 20 s on 16 vCPUs (AMD EPYC).", "phono3py and FourPhonon, phonon Boltzmann transport with three-phonon scattering and randomly sampled four-phonon processes, after a fit of force constants to given forces (19 atoms, 315 three-phonon q-points): 13 min on 16 vCPUs (AMD EPYC).", "Together these used 11 vCPU-hours."]}}